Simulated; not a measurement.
{"formula": "Rb2VTe3", "space_group": "P-1", "property": "magnetic ground state among collinear orders", "method": {"name": "r²SCAN+rVV10", "program": "dft", "known_error": "On insulators without a U in our tests, it told rightly whether a magnet has a net moment or is an antiferromagnet in 124 of 135, missed measured ordered moments by 0.4 μB on average, and gave an order to 9 of 22 that really have none. Its competing phases and elements may have used any of our builds. Put on one zero, their energies agreed within 0.13 meV per atom in nine of ten, but about one magnetic run in fifty ended in another state."}, "notes": ["The moments are spins alone, and a site's is that within a sphere whose radius is about 0.4 of its atom's shortest bond.", "A label such as Te1 counts that element's sites, in the structure's order.", "The values with spin–orbit coupling rest on a further run, with no atom moved and the spins started along c. All the others leave it out.", "Without a U, the gap in r²SCAN+rVV10 of a compound with moments on an open d shell can be several times too narrow."], "caution": "Some of these results are doubtful; see the notes after them.", "structure": {"cell": {"a": 7.53, "b": 7.856, "c": 9.391, "alpha": 72.86, "beta": 70.05, "gamma": 68.83}, "sites": [["Rb", "2i", 0.0886, 0.1843, 0.1403], ["Rb", "2i", 0.368, 0.5352, 0.3135], ["V", "2i", 0.3724, 0.0499, 0.6728], ["Te", "2i", 0.146, 0.3626, 0.721], ["Te", "2i", 0.2789, 0.9257, 0.4891], ["Te", "2i", 0.3893, 0.8174, 0.9179]], "relaxed_in": "r²SCAN+rVV10", "starting_structure": "a calculated one from the Open Quantum Materials Database"}, "values": {"magnetic_order": "antiferromagnetic", "kind_of_order_is_decided_in_this_method": true, "net_moment_μB_per_formula_unit": 0.0, "site_moments_μB": {"V": [0.89, -0.89], "Te1": [0.04, -0.04], "Te3": [0.05, -0.05]}, "with_spin_orbit": {"sizes_of_spin_moments_μB": {"V": 0.9}}, "without_it_on_the_same_k_points": {"sizes_of_spin_moments_μB": {"V": 0.89}}, "list_of_orders": [{"order": "spins opposed in all of the V–V pairs at 3.32 Å, none at 6.80 Å, none at 6.83 Å and all at 7.50 Å", "energy_meV_per_magnetic_atom": -38}, {"order": "spins opposed in all of the V–V pairs at 3.32 Å, none at 6.80 Å, none at 6.83 Å and none at 7.50 Å", "energy_meV_per_magnetic_atom": -38}, {"order": "spins opposed in all of the V–V pairs at 3.32 Å, all at 6.80 Å, all at 6.83 Å and none at 7.50 Å", "energy_meV_per_magnetic_atom": -38}, {"order": "the ground state's order (spins opposed in all of the V–V pairs at 3.32 Å, all at 6.80 Å, all at 6.83 Å and all at 7.50 Å)", "energy_meV_per_magnetic_atom": -38}, {"order": "parallel spins (1.3 μB on V)", "energy_meV_per_magnetic_atom": 0}]}, "ground_state": {"method": "r²SCAN+rVV10", "program": "dft", "energy_above_hull_meV_per_atom": 27}, "notes_on_the_results": {"notes": ["By their coarse meshes of k-points, the list's energies can be several meV off.", "The crystal's relaxation began in space group C2/m with 12 atoms in the primitive cell, and didn't keep that symmetry.", "Spins are opposed in all of the V–V pairs at 3.32 Å. The spins form alternating (001) layers, 3.0 to 5.7 Å apart.", "No state is clearly lower than this one, of those found from 27 collinear starts. The list's distances and energies, per V, are from rougher runs with fewer k-points, on one structure close to the final one. With the two compared states relaxed and with the full k-points, this state lies 24 meV per V below parallel spins. With the full k-points, and relaxed, the order that promised the most (at −38 in the rougher runs) lies 0.6 meV per V below this state. The list leaves out further states, from −37 up. In the list, the state at 0 is a metal.", "Parallel spins gain 25 meV per V by a distortion that changes the crystal's symmetry, to which an opposed order led, and the comparison allows for that."]}}